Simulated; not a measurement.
{"formula": "Zr2Co3Ir", "space_group": "R-3m", "property": "surface energy and work function", "of": {"face": "(0 1 -1 2)", "terminations": ["2 Co, with Zr at 0.96 Å beneath it as cut", "Zr, with CoIr at 0.81 Å beneath it as cut"]}, "method": {"name": "r²SCAN on a slab", "program": "dft", "known_error": "In our r²SCAN tests on four faces of Fe and Ni, work functions were 0.25 to 1.0 eV too low, and Fe's mean surface energy matched measurement; other magnets' are untested."}, "notes": ["The slab was started in the crystal's magnetic order, and no other was tried at the face.", "The surface stress is rough: in our test on one face of a metal, it went from 0.8 to 1.9 N/m with the mesh and the thickness.", "The moments are sizes, for each element's outermost atoms, however deep those lie. Each is within a sphere whose radius is about 0.4 of its atom's shortest bond, so a change in that bond at the face changes the value by that alone.", "The slab's two sides differ, so its energy and stress are their means, and any pair of numbers is in the order of the terminations.", "The slab is bare and stoichiometric. A learned potential (PET-OMat) chose its cut and starting positions, from which r²SCAN relaxed it, with its middle held. A reconstruction may have been missed, and no other thickness was tried.", "The values leave out spin–orbit coupling.", "The remaining notes are on the crystal's structure and ground state.", "r²SCAN puts the magnetic metals Cr, Fe and Co too low in energy beside many of their compounds, so one that has been made can seem unstable, most of all where that element is among its competing phases.", "r²SCAN can give a metal moments that are too large, or that the real one lacks, and can choose the wrong order."], "values": {"mean_surface_energy_J_per_m2": 2.28, "work_function_eV": [4.14, 3.47], "mean_tensile_surface_stress_averaged_over_directions_N_per_m": 1.8, "outer_atoms_move_out_from_slab_middle_A": [{"Co": -0.2}, {"Zr": -0.14}], "moment_within_spheres_of_topmost_atoms_μB": [{"Co": 1.8}, {"Co": 1.8}], "their_moment_within_spheres_in_the_crystal_μB": [{"Co": 1.66}, {"Co": 1.66}]}, "structure": {"cell": {"a": 4.829, "c": 13.252}, "sites": [["Zr", "6c", 0, 0, 0.3851], ["Co", "9d", 0.5, 0, 0.5], ["Ir", "3a", 0, 0, 0]], "relaxed_in": "r²SCAN", "starting_structure": "a calculated one from the Alexandria database", "slab": {"atoms": 18, "thickness_A": 10.6, "surface_cell": {"a": 4.83, "b": 5.22, "gamma": 90.0}}}, "ground_state": {"method": "r²SCAN", "program": "dft", "energy_above_hull_meV_per_atom": 36, "magnetic_order": "ferromagnetic"}, "notes_on_the_results": {"notes": ["The cut breaks 31.7 Zr–Co (2.85 to 3.21 Å), 7.9 Co–Co (2.41 Å), 7.9 Co–Ir (2.61 Å), 7.9 Zr–Ir (2.87 Å) and 7.9 Zr–Zr (3.11 Å) bonds per nm², for the two new faces together.", "Another cut of this face gives 2.29 J/m²."]}, "run_times": {"this_property": ["The learned potential PET-OMat, first guess at the structure, which DFT may not use (6 atoms): 6 s on 4 vCPUs (AMD EPYC).", "The learned potential PET-OMat, screening and relaxations of candidate slabs, 4 runs (at most 96 atoms): from 48 s (1 face) to 2.8 min (12 faces) on 16 vCPUs, summing to 5.2 min.", "r²SCAN relaxation in a fixed cell, 7 runs (spin-polarised, cell with vacuum): from 24 s (18 atoms, 64 k-points, 5 steps) to 6.0 min (36 atoms, 32 k-points, 6 steps) on 16 vCPUs, summing to 19 min.", "r²SCAN single point, 13 runs (spin-polarised): from 26 s (18 atoms, 144 k-points, cell with vacuum) to 10 min (36 atoms, 84 k-points, cell with vacuum) on 16 vCPUs, summing to 41 min.", "Together these used 17 vCPU-hours.", "These runs were for 7 cuts of its faces together."]}}